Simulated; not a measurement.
{"formula": "CoNiPt2", "space_group": "Cmmm", "property": "Bader charges", "method": {"name": "r²SCAN, with Bader's analysis of the density", "program": "our DFT code", "known_error": "In our tests on over 100 crystals, our DFT code's and VASP's mean charges of an element differed by 0.01 e in the median, and by about 0.3 e at most, in perchlorates, where our DFT code's match a calculation with all the electrons."}, "notes": ["A Bader charge is not an oxidation state: in a salt it's usually smaller, and in an alloy it also counts how the atoms share the space.", "Our own script averages the atoms' charges, and gives any maximum of the density on a bond between two like atoms of a non-metal or metalloid to those atoms.", "Electrons between the atoms, as in an electride, count as an atom's unless the density has a maximum there.", "The values leave out spin–orbit coupling.", "The remaining notes are on the crystal's structure and ground state.", "r²SCAN puts the magnetic metals Cr, Fe and Co too low in energy beside many of their compounds, so one that has been made can seem unstable, most of all where that element is among its competing phases.", "r²SCAN can give a metal moments that are too large, or that the real one lacks, and can choose the wrong order."], "structure": {"cell": {"a": 5.422, "b": 7.242, "c": 2.709}, "sites": [["Co", "2a", 0, 0, 0], ["Ni", "2b", 0.5, 0, 0], ["Pt", "4f", 0.25, 0.25, 0.5]], "relaxed_in": "r²SCAN", "starting_structure": "a calculated one from the Alexandria database"}, "values": {"mean_charges_e": {"Co": 0.63, "Ni": 0.4, "Pt": -0.51}, "mean_basin_volumes_Å3": {"Co": 9.8, "Ni": 10.1, "Pt": 16.6}}, "ground_state": {"method": "r²SCAN", "program": "our DFT code", "energy_above_hull_meV_per_atom": 3, "magnetic_order": "ferromagnetic"}, "repeats": [{"of": "Bader's analysis", "report": ["The program critic2 divided VASP's r²SCAN density of our DFT code's structure among the atoms by Bader's method.", "Bader charges, in e, as each element's mean: Co +0.62, Ni +0.40 and Pt −0.51."]}], "run_times": {"this_property": ["Our DFT code, r²SCAN single point with Bader charges (4 atoms, 4,000 k-points, spin-polarised): 3.8 min on 16 vCPUs (Intel Xeon)."]}}